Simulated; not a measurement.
{"material": "Ir(111) on Pt₂Si(100) (ThH₂ structure)", "family": "metal films on silicides and a germanide", "design": {"metal": "Ir(111)", "substrate": "Pt2Si(100)"}, "interface": "Ir(111) on Pt₂Si(100) (ThH₂ structure)", "metal_structure": "fcc", "model": "A clean film on a clean face, at 0 K. It is strained to a common cell with at least six of its atoms to a layer, and never to a smaller one or a multiple of that, even where the two lattices match, so it usually meets the face at many different sites. The work of adhesion is the work to part them, or twice the metal's surface energy if that is less. The contact angle follows from it by the Young–Dupré equation.", "method": "r²SCAN+rVV10 with PAW at 450 eV, in the DFT code. The learned potential PET-MAD searched for the face's reconstruction and the film's placing, and DFT relaxed the lowest that it found, with the ceramic's lower half held and the film's outer layers rigid. There is no dipole correction. Each material's crystal and surface energy, and an insulator's band edges, were calculated once beforehand, and aren't among this design's timed runs.", "check_against_measurements": {"summary": "No measurement of wetting was found for these crystals, so the values are unchecked. On insulating oxides and halides, the same method's changes were 0.73 J/m² off, against 0.84 for predicting none.", "properties": {}}, "work_of_adhesion_J_per_m2": 3.91, "work_to_part_J_per_m2": 3.91, "work_to_part_before_sides_relax_J_per_m2": 4.15, "work_to_part_by_PET_MAD_J_per_m2": 3.22, "given_back_as_sides_relax_J_per_m2": {"film": 0.09, "ceramic": 0.15}, "contact_angle_degrees": 70, "metal_surface_energy_J_per_m2": 2.91, "ceramic_surface_energy_mean_of_both_faces_J_per_m2": 2.01, "first_layer_above_highest_ceramic_atom_angstrom": 2.12, "first_layer_to_nearest_ceramic_atom": {"Ir–Pt": {"least_angstrom": 2.62, "mean_angstrom": 2.7, "film_atoms": 11, "film_atoms_near_the_least": 11, "near_means_within_angstrom": 0.35}, "Ir–Si": {"least_angstrom": 2.43, "mean_angstrom": 2.93, "film_atoms": 11, "film_atoms_near_the_least": 6, "near_means_within_angstrom": 0.35}}, "in_the_top_angstrom_of_a_cell_of_the_bare_face": "1 Si and 2 Pt", "area_angstrom2": 70.0, "film_principal_strains": [0.0089, -0.0088], "angle_as_laid_between_film_shortest_in_plane_bond_and_face_shortest_repeat_degrees": 23.3, "k_mesh": [4, 3, 1], "crystals": ["Pt₂Si is indexed in I4/mmm, with a = 3.935 Å, c = 5.933 Å, as DFT relaxed it. It started from the Crystallography Open Database's entry 1539010, which PET-MAD relaxed first."], "structure_relaxed_by_PET_MAD": {"cell_angstrom": [[3.935, 5.933, 0.0], [-7.869, 5.933, 0.0], [0.0, 0.0, 27.876]], "elements": ["Pt", "Pt", "Pt", "Pt", "Pt", "Pt", "Si", "Si", "Si", "Pt", "Pt", "Pt", "Pt", "Pt", "Pt", "Si", "Si", "Si", "Pt", "Pt", "Pt", "Pt", "Pt", "Pt", "Si", "Si", "Si", "Pt", "Pt", "Pt", "Pt", "Pt", "Pt", "Si", "Si", "Si", "Pt", "Pt", "Pt", "Pt", "Pt", "Pt", "Si", "Si", "Si", "Ir", "Ir", "Ir", "Ir", "Ir", "Ir", "Ir", "Ir", "Ir", "Ir", "Ir", "Ir", "Ir", "Ir", "Ir", "Ir", "Ir", "Ir", "Ir", "Ir", "Ir", "Ir", "Ir", "Ir", "Ir", "Ir", "Ir", "Ir", "Ir", "Ir", "Ir", "Ir", "Ir", "Ir", "Ir", "Ir", "Ir", "Ir", "Ir", "Ir", "Ir", "Ir", "Ir", "Ir"], "positions_angstrom": [[-5.905, 4.548, 5.615], [1.964, 4.548, 5.615], [-1.97, 4.548, 5.615], [-1.97, 7.312, 5.616], [-5.905, 7.312, 5.616], [1.964, 7.312, 5.616], [-3.938, 5.931, 5.5], [3.931, 5.931, 5.5], [-0.003, 5.931, 5.5], [-3.936, 7.428, 7.544], [-0.002, 1.495, 7.544], [-0.002, 7.428, 7.544], [-3.936, 10.369, 7.544], [-0.002, 4.436, 7.544], [-3.936, 4.436, 7.544], [-1.969, 8.898, 7.466], [1.966, 2.966, 7.466], [-1.969, 2.966, 7.466], [-5.902, 4.45, 9.503], [1.967, 4.45, 9.503], [-1.967, 4.45, 9.503], [-1.967, 7.416, 9.503], [-5.902, 7.416, 9.503], [-1.967, 1.483, 9.503], [-3.935, 5.933, 9.503], [0.0, 0.0, 9.503], [-0.0, 5.933, 9.503], [-3.937, 7.411, 11.504], [-0.001, 1.475, 11.444], [0.007, 7.381, 11.501], [-3.943, 10.412, 11.505], [-0.004, 4.451, 11.444], [-3.925, 4.457, 11.498], [-1.964, 8.906, 11.546], [1.974, 2.976, 11.48], [-1.976, 2.952, 11.48], [-5.867, 4.479, 13.461], [1.893, 4.444, 13.456], [-1.907, 4.343, 13.439], [-1.983, 7.433, 13.463], [-5.972, 7.516, 13.441], [2.024, 7.394, 13.448], [-3.915, 5.938, 13.595], [3.939, 5.917, 13.614], [-0.007, 5.938, 13.623], [-2.329, 2.731, 15.793], [-2.703, 5.404, 15.75], [-5.148, 6.455, 15.743], [0.159, 1.613, 15.56], [-0.527, 7.043, 15.726], [-3.044, 8.114, 15.815], [-5.523, 9.113, 15.787], [-0.172, 4.304, 15.564], [-4.823, 3.746, 15.812], [-3.414, 10.75, 15.717], [1.978, 5.918, 15.811], [-1.347, 1.433, 17.962], [-1.694, 4.116, 17.976], [-4.225, 5.196, 17.978], [-6.742, 6.278, 17.963], [0.424, 5.739, 17.962], [-2.072, 6.804, 17.987], [-4.595, 7.885, 17.983], [0.781, 3.044, 17.957], [0.084, 8.436, 17.99], [-2.431, 9.507, 18.008], [-4.937, 10.586, 17.969], [-0.409, 0.17, 20.162], [-0.766, 2.866, 20.162], [-3.27, 3.945, 20.162], [-5.774, 5.024, 20.162], [1.38, 4.485, 20.162], [-1.124, 5.563, 20.162], [-3.628, 6.642, 20.162], [-6.132, 7.721, 20.162], [1.022, 7.181, 20.162], [-1.482, 8.26, 20.162], [-3.986, 9.339, 20.162], [-2.316, 2.687, 22.376], [-2.674, 5.384, 22.376], [-5.178, 6.462, 22.376], [0.188, 1.608, 22.376], [-0.528, 7.002, 22.376], [-3.032, 8.08, 22.376], [-5.536, 9.159, 22.376], [-0.17, 4.305, 22.376], [-4.82, 3.766, 22.376], [-3.389, 10.777, 22.376], [1.976, 5.923, 22.376]]}, "structure_relaxed_by_DFT": {"cell_angstrom": [[3.935, 5.933, 0.0], [-7.869, 5.933, 0.0], [0.0, 0.0, 27.876]], "elements": ["Pt", "Pt", "Pt", "Pt", "Pt", "Pt", "Si", "Si", "Si", "Pt", "Pt", "Pt", "Pt", "Pt", "Pt", "Si", "Si", "Si", "Pt", "Pt", "Pt", "Pt", "Pt", "Pt", "Si", "Si", "Si", "Pt", "Pt", "Pt", "Pt", "Pt", "Pt", "Si", "Si", "Si", "Pt", "Pt", "Pt", "Pt", "Pt", "Pt", "Si", "Si", "Si", "Ir", "Ir", "Ir", "Ir", "Ir", "Ir", "Ir", "Ir", "Ir", "Ir", "Ir", "Ir", "Ir", "Ir", "Ir", "Ir", "Ir", "Ir", "Ir", "Ir", "Ir", "Ir", "Ir", "Ir", "Ir", "Ir", "Ir", "Ir", "Ir", "Ir", "Ir", "Ir", "Ir", "Ir", "Ir", "Ir", "Ir", "Ir", "Ir", "Ir", "Ir", "Ir", "Ir", "Ir"], "positions_angstrom": [[-5.905, 4.548, 5.615], [1.964, 4.548, 5.615], [-1.97, 4.548, 5.615], [-1.97, 7.312, 5.616], [-5.905, 7.312, 5.616], [1.964, 7.312, 5.616], [-3.938, 5.931, 5.5], [3.931, 5.931, 5.5], [-0.003, 5.931, 5.5], [-3.936, 7.428, 7.544], [-0.002, 1.495, 7.544], [-0.002, 7.428, 7.544], [-3.936, 10.369, 7.544], [-0.002, 4.436, 7.544], [-3.936, 4.436, 7.544], [-1.969, 8.898, 7.466], [1.966, 2.966, 7.466], [-1.969, 2.966, 7.466], [-5.902, 4.45, 9.503], [1.967, 4.45, 9.503], [-1.967, 4.45, 9.503], [-1.967, 7.416, 9.503], [-5.902, 7.416, 9.503], [-1.967, 1.483, 9.503], [-3.935, 5.933, 9.503], [0.0, 0.0, 9.503], [0.0, 5.933, 9.503], [-3.94, 7.429, 11.496], [-0.004, 1.475, 11.451], [-0.007, 7.381, 11.48], [-3.944, 10.422, 11.505], [-0.012, 4.438, 11.438], [-3.917, 4.473, 11.489], [-1.96, 8.929, 11.511], [1.972, 2.981, 11.458], [-1.986, 2.935, 11.454], [-5.85, 4.536, 13.426], [1.881, 4.454, 13.438], [-1.909, 4.304, 13.414], [-1.982, 7.472, 13.422], [-5.978, 7.53, 13.424], [1.974, 7.34, 13.417], [-3.883, 5.961, 13.555], [3.93, 5.929, 13.577], [-0.065, 5.906, 13.541], [-2.32, 2.712, 15.742], [-2.694, 5.389, 15.71], [-5.137, 6.443, 15.701], [0.169, 1.593, 15.583], [-0.513, 7.023, 15.658], [-3.041, 8.095, 15.741], [-5.51, 9.113, 15.735], [-0.171, 4.297, 15.57], [-4.818, 3.732, 15.745], [-3.408, 10.736, 15.67], [1.991, 5.903, 15.769], [-1.357, 1.423, 17.891], [-1.701, 4.116, 17.9], [-4.22, 5.187, 17.905], [-6.738, 6.272, 17.892], [0.433, 5.73, 17.89], [-2.067, 6.81, 17.908], [-4.584, 7.874, 17.907], [0.789, 3.037, 17.88], [0.085, 8.431, 17.903], [-2.422, 9.5, 17.918], [-4.934, 10.571, 17.898], [-0.407, 0.168, 20.084], [-0.765, 2.864, 20.084], [-3.269, 3.943, 20.084], [-5.772, 5.022, 20.084], [1.381, 4.482, 20.084], [-1.122, 5.561, 20.084], [-3.626, 6.64, 20.084], [-6.13, 7.719, 20.084], [1.024, 7.179, 20.084], [-1.48, 8.258, 20.084], [-3.984, 9.337, 20.084], [-2.315, 2.685, 22.298], [-2.672, 5.381, 22.298], [-5.176, 6.46, 22.298], [0.189, 1.606, 22.298], [-0.526, 7.0, 22.298], [-3.03, 8.078, 22.298], [-5.534, 9.157, 22.298], [-0.169, 4.303, 22.298], [-4.819, 3.763, 22.298], [-3.388, 10.775, 22.298], [1.977, 5.921, 22.298]]}, "run_times": ["search of a film's placings with PET-MAD (89 atoms): 64 s on 16 vCPUs (AMD EPYC).", "r²SCAN+rVV10 relaxation of a slab, 5 runs (44 to 89 atoms): 48 to 264 s each on 16 vCPUs (AMD EPYC, Intel Xeon)."]}